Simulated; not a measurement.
{"formula": "TlBaNpS4", "space_group": "I4mm", "property": "relaxed structure and formation energy", "method": {"name": "r²SCAN+rVV10", "program": "dft", "known_error": "On compounds of Pa to Cm in our tests, with or without rVV10, it missed over 50 measured formation enthalpies by 0.07 to 0.08 eV per atom and 147 volumes by 2.2% on average."}, "notes": ["A learned potential took the relaxation's first steps, and DFT finished it. No distortion of lower symmetry was looked for, except any that an order of spins or orbitals brings, so the crystal may be unstable against one.", "The values with spin–orbit coupling rest on a further run, with no atom moved and the spins started along c. All the others leave it out. With Pa to Cm we haven't tested the coupling's effect on the formation energy against measurement, and it can differ much between functionals and between programs.", "The hull is built from a list of measured and predicted phases of these elements, in the same method. Most of those were relaxed by a learned potential and then loosely by DFT, which in a few left the potential's cell as it was.", "In our tests the cohesive energies of Th to Cm missed by up to 1 eV per atom.", "Without spin–orbit coupling, which lowers free atoms of Tl, Pb, Bi and Po, the cohesive energy is too high.", "A label such as S1 counts that element's sites, in the structure's order.", "Our list of phases has no other structure of this formula, so none was compared.", "A partly filled 5f shell has several states in r²SCAN, and a calculation can end in one that is up to 0.1 eV per atom above the lowest, with another gap and another ranking of the magnetic orders.", "The moments on neptunium are the spins alone, without the orbital moment, which opposes the spin and is usually as large or larger. The real moments on neptunium, and their order, may be quite different, or they may vanish.", "Neptunium has no stable isotope, so this crystal is radioactive.", "With spin–orbit coupling a gap in r²SCAN+rVV10 is usually too narrow, so it needn't be nearer the real one than the gap without.", "r²SCAN+rVV10 can choose the wrong magnetic order, or give one to a crystal that really has none."], "caution": "Some of these results are doubtful; see the notes after them.", "values": {"formation_energy_eV_per_atom": -1.504, "energy_above_hull_meV_per_atom": 151, "cohesive_energy_eV_per_atom": 4.62, "band_gap_eV": 0.73, "gap_is_direct": false, "least_direct_gap_eV": 0.96, "density_g_per_cm3": 5.64, "volume_Å3_per_atom": 29.71, "magnetic_order": "antiferromagnetic", "kind_of_order_is_decided_in_this_method": false, "net_moment_μB_per_formula_unit": 0.0, "formation_energy_with_spin_orbit_eV_per_atom": -1.493, "band_gap_with_spin_orbit_eV": 0.55, "dimensions_of_bonding": 3, "is_polar": true, "nearest_neighbours_Å": {"Np–S": 2.49, "Tl–S": 3.04, "Ba–S": 3.09}, "neighbours": {"Tl": "5 S (1 at 3.04 and 4 at 3.45 Å) [4 more S at 3.68 Å]", "Ba": "9 S (1 at 3.09, 4 at 3.29 and 4 at 3.69 Å)", "Np": "6 S (1 at 2.49, 1 at 2.55 and 4 at 2.60 Å) [NpS₆ octahedron]", "S1": "1 Np at 2.49 Å and 1 Ba at 3.09 Å", "S2": "1 Np at 2.55 Å, 1 Tl at 3.04 Å and 4 Ba at 3.69 Å", "S3": "2 Np at 2.60 Å (174° apart), 2 Ba at 3.29 Å and 2 Tl at 3.45 Å"}, "lowest_mixture_of_other_formulas": [{"formula": "BaNpS3", "space_group": "Pnma", "share_of_atoms": 0.357, "formation_energy_eV_per_atom": -2.157, "structure_is_by_analogy": true}, {"formula": "Tl4NpS4", "space_group": "C2/m", "share_of_atoms": 0.321, "formation_energy_eV_per_atom": -0.96, "structure_is_from": "Alexandria"}, {"formula": "Ba2NpS6", "space_group": "P4_2/nmc", "share_of_atoms": 0.321, "formation_energy_eV_per_atom": -1.792, "structure_is_by_analogy": true}], "energy_above_that_mixture_meV_per_atom": 151}, "structure": {"cell": {"a": 5.187, "c": 15.464}, "sites": [["Tl", "2a", 0, 0, 0], ["Ba", "2a", 0, 0, 0.2785], ["Np", "2a", 0, 0, 0.639], ["S", "2a", 0, 0, 0.4782], ["S", "2a", 0, 0, 0.8037], ["S", "4b", 0, 0.5, 0.1473]], "relaxed_in": "r²SCAN+rVV10", "before_relaxation": {"source": "a calculated one from the Alexandria database", "space_group": "I4mm", "cell": {"a": 5.174, "c": 15.777}, "sites": [["Tl", "2a", 0, 0, 0], ["Ba", "2a", 0, 0, 0.2845], ["Np", "2a", 0, 0, 0.6429], ["S", "2a", 0, 0, 0.4838], ["S", "2a", 0, 0, 0.8056], ["S", "4b", 0, 0.5, 0.1507]]}}, "notes_on_the_results": {"notes": ["Through its 5 S, Tl shares a face with 1 Ba, edges with 4 Np, and corners with 4 Tl (Tl–S–Tl 97°), 8 Ba and 1 Np. Through its 9 S, Ba shares faces with 1 Tl, 4 Ba and 4 Np, and corners with 8 Tl, 4 Ba and 1 Np. Through its 6 S, Np shares faces with 4 Ba, edges with 4 Tl, and corners with 1 Tl, 1 Ba and 4 Np (Np–S–Np 174°).", "The formation energy is relative to hcp Tl, bcc Ba, α-Np and orthorhombic S₈.", "The magnetic order is undecided, since the states that were compared may fill their orbitals differently.", "In its magnetic order, a distortion strains the crystal by up to 0.5% and shifts atoms by up to 0.03 Å, which is averaged out in the structure that is given.", "Its gap is called direct or indirect in the zone of the magnetic cell, which is twice as large as the crystal's primitive cell and folds its bands. r²SCAN puts the filled 5f levels of neptunium too high and the empty ones too low, so the real gap may be much wider than r²SCAN's.", "Spin–orbit coupling changes the gap by at most a third, and on average narrows the direct gaps by under a third of the least one, so the bands are taken not to be inverted by it.", "A run with spin–orbit coupling can settle in several states, so it was started both afresh and from the saved density of a run without the coupling. The start from the density gives the values with the coupling, since it ended 89 meV per Np atom below the fresh start, which had a gap of 0.11 eV. These starts can't rule out a still lower state. Each run that read the density was on the DFT code, and its time includes a repeat of the run that saved it."]}, "run_times": {"relaxation_and_ground_state": ["The learned potential PET-OMat, first guess at the structure, which DFT may not use (7 atoms): 6 s on 4 vCPUs (AMD EPYC).", "r²SCAN+rVV10 single point, 8 runs (7 atoms): from 26 s (243 k-points, light settings) to 3.3 min (100 k-points, spin-polarised, light settings) on 4 vCPUs (Intel Xeon), summing to 8.5 min.", "r²SCAN+rVV10 single point, 4 runs (14 atoms, spin-polarised, light settings): from 16 s (128 k-points) to 2.4 min (144 k-points) on 16 vCPUs, summing to 5.4 min.", "r²SCAN+rVV10 relaxation, 8 runs (spin-polarised): from 1.8 min (7 atoms, 512 k-points, 5 steps) to 10 min (14 atoms, 108 k-points, 7 steps) on 16 vCPUs (Intel Xeon), summing to 47 min.", "r²SCAN+rVV10 single point with band energies, 3 runs (14 atoms, spin-polarised): from 2.2 min (108 k-points, bands at 25 k-points) to 5.1 min (108 k-points, bands at 87 k-points) on 16 vCPUs (Intel Xeon), summing to 9.6 min.", "r²SCAN+rVV10+SOC single point with band energies, 2 runs (14 atoms, 36 k-points): 4.7 min (bands at 11 k-points) and 22 min (with a search for the band edges over many further k-points) on 16 vCPUs (Intel Xeon).", "r²SCAN+rVV10+SOC single point with band energies, 2 runs (14 atoms, 36 k-points): 14 min (bands at 11 k-points) and 58 min (with a search for the band edges over many further k-points) on 4 vCPUs (Intel Xeon).", "Together these used 29 vCPU-hours."]}}